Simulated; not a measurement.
{"formula": "Dy2O3", "space_group": "Ia-3", "property": "the gap in a hybrid whose exact exchange follows the crystal's screening at every distance", "method": {"name": "a range-separated dielectric-dependent hybrid, starting from the crystal as relaxed in r²SCAN", "program": "dft", "run_in": "DD-RSH-CAM", "in_general": "DD-RSH-CAM (Chen et al., 2018, Phys. Rev. Materials 2, 073803) has full exact exchange at short range, and at long range a share 1/ε∞, by r²SCAN. Elements beyond Ni bring spin–orbit coupling, except beside some lanthanides. Zero-point motion is omitted. On 37 semiconductors without O or Cu, at measured cells, its mean error was 0.16 eV, and plain HSE06's 0.22. Many oxides' gaps are 0.5 to 1 eV too wide. The DFT code gives the permittivity, the screening and the levels. Our own scripts fit the range, and find the band edges, taking levels between the k-mesh's points from a like hybrid of shorter range.", "caveats": ["Our PAW files hold the 4f electrons of Dy in the core, as those of a trivalent ion, so its 4f moments and levels are left out unless a method treats that shell by name."]}, "notes": ["The DFT code calculated the crystal as relaxed in r²SCAN, with no atom moved, and made its orbitals self-consistent in the dielectric-dependent hybrid DD-RSH-CAM. Here its share of exact exchange falls from 100% at short range to 26.3% at long range, and the rest is PBE's. The share is half way down when two electrons are 0.35 Å apart.", "The share at long range is the inverse of the electronic permittivity, which by perturbation theory in r²SCAN is 3.80.", "The 4f electrons of Dy are held in the core, so this is the gap between the other bands, and any 4f level inside it is missed. The hybrid's stated error wasn't measured on such crystals.", "The DFT code can't include spin–orbit coupling with that core."], "values": {"band_gap_by_DD-RSH-CAM_in_eV": 6.89, "excess_of_the_least_direct_gap_over_the_band_gap_by_DD-RSH-CAM_in_eV": 0.03, "electronic_permittivity_by_r²SCAN": 3.8, "inverse_range_of_the_screening_in_Å⁻¹": 1.35}, "structure": {"cell": {"a": 10.598}, "sites": [["Dy", "8a", 0, 0, 0], ["Dy", "24d", 0.2825, 0, 0.25], ["O", "48e", 0.0986, 0.141, 0.6295]], "relaxed_in": "r²SCAN", "starting_structure": "a calculated one from the Materials Project"}, "notes_on_the_results": {"notes": ["The inverse range, μ = 1.35 Å⁻¹, is fitted to the screening, as calculated at 1408 wavevectors in the random-phase approximation on r²SCAN's bands.", "Band gap in DD-RSH-CAM, without spin–orbit coupling: 6.89 eV, indirect, from a point near k = (0.5, 0, 0) to Γ. At their nearest, the two edges' k-points lie 0.30 Å⁻¹ apart. The least direct gap is 6.92 eV, at Γ. Here k is in the reciprocal axes of the conventional cell."]}, "run_times": {"this_calculation": ["r²SCAN DFPT permittivity and Born charges with their ground state (40 atoms, 3×3×3 k-mesh): 72 s on 16 vCPUs (AMD EPYC).", "RPA@r²SCAN dielectric matrix at one q-point with its ground state (40 atoms, 1 k-point, 2,483 empty bands, 100 eV screening cutoff): 75 s on 16 vCPUs (AMD EPYC).", "DD-RSH-CAM single point (40 atoms, 2×2×2 k-mesh): 73 s on 16 vCPUs (AMD EPYC).", "DD-RSH-CAM's screened stand-in single point with band energies (40 atoms, 2×2×2 k-mesh, bands at 2 k-points): 2.5 min on 16 vCPUs (AMD EPYC).", "Together these used 98 vCPU-minutes."]}}